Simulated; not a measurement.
{"formula": "V5Mn4Pd", "space_group": "P4/mmm", "property": "electric field gradients and quadrupole couplings", "method": {"name": "r²SCAN", "program": "our DFT code", "known_error": "In our tests on 74 crystals, none a known magnet or with a U, 83 quadrupole couplings lay typically 10% from the measured ones, but small ones can be far off, and in four salts with nearly degenerate d orbitals Fe's Mössbauer splittings were mostly 1.6 to 3 times too large."}, "notes": ["The gradients are for atoms at rest. Vzz is the tensor's principal value of largest size. A coupling is the size of eQVzz/h, for the isotope's tabulated quadrupole moment Q (Stone, IAEA, INDC(NDS)-0833, 2021). A site's number counts its element's sites in the structure's order.", "The gradient at Pd is what is left of large parts that cancel. In our repeats of gradients over 0.3 × 10²¹ V/m² that passed our other checks, our DFT code's and VASP's sizes differed by over a quarter at 3 of 36 sites of Pd and 12 of 55 of Pt.", "The gradients are those of the magnetic state, whose order, uneven filling of the orbitals or slight distortion can give a site a gradient or an asymmetry that the structure's symmetry forbids. Where it makes a site's atoms differ, the largest is given. An NQR line leaves out the hyperfine field of that order, which would split it.", "The remaining notes are on the crystal's structure and ground state.", "r²SCAN can give a metal moments that are too large, or that the real one lacks, and can choose the wrong order.", "r²SCAN's large moments on V made several metals' volumes over 5% too large in our tests."], "caution": "Some of these results are doubtful; see the notes after them.", "values": {"sites": {"V1": {"Vzz_1e21_V_per_m2": 0.14, "asymmetry": 0.0, "Vzz_axis": "along c", "isotope": "51V", "quadrupole_coupling_size_MHz": 0.176, "highest_NQR_line_MHz": 0.038}, "V2": {"Vzz_1e21_V_per_m2": 0.48, "asymmetry": 0.0, "Vzz_axis": "along c", "isotope": "51V", "quadrupole_coupling_size_MHz": 0.599, "highest_NQR_line_MHz": 0.128}, "V3": {"Vzz_1e21_V_per_m2": 0.56, "asymmetry": 0.0, "Vzz_axis": "along c", "isotope": "51V", "quadrupole_coupling_size_MHz": 0.698, "highest_NQR_line_MHz": 0.15}, "Mn1": {"Vzz_1e21_V_per_m2": -0.07, "asymmetry": 0.0, "isotope": "55Mn", "quadrupole_coupling_size_MHz": 0.549, "highest_NQR_line_MHz": 0.165}, "Mn2": {"Vzz_1e21_V_per_m2": 0.11, "asymmetry": 0.0, "isotope": "55Mn", "quadrupole_coupling_size_MHz": 0.909, "highest_NQR_line_MHz": 0.273}, "Pd": {"Vzz_1e21_V_per_m2": 0.96, "asymmetry": 0.0, "isotope": "105Pd", "quadrupole_coupling_size_MHz": 15.4, "highest_NQR_line_MHz": 4.61}}}, "structure": {"cell": {"a": 2.968, "c": 15.441}, "sites": [["V", "1a", 0, 0, 0], ["V", "2g", 0, 0, 0.1943], ["V", "2g", 0, 0, 0.3879], ["Mn", "2h", 0.5, 0.5, 0.0968], ["Mn", "2h", 0.5, 0.5, 0.2905], ["Pd", "1d", 0.5, 0.5, 0.5]], "relaxed_in": "r²SCAN", "starting_structure": "a calculated one from the Alexandria database"}, "ground_state": {"method": "r²SCAN", "program": "our DFT code", "energy_above_hull_meV_per_atom": 64, "magnetic_order": "ferrimagnetic"}, "notes_on_the_results": {"notes": ["By Löwdin's projections, V1's d orbitals hold 3.94 electrons, and dxy + dx²−y² − (dxz + dyz)/2 − dz² is 0.00, with z along the axis of Vzz; V2's d orbitals hold 3.94 electrons, and dxy + dx²−y² − (dxz + dyz)/2 − dz² is +0.01, with z along the axis of Vzz; V3's d orbitals hold 3.87 electrons, and dxy + dx²−y² − (dxz + dyz)/2 − dz² is +0.06, with z along the axis of Vzz. These counts move charge from anions to cations, so they compare only between sites with like neighbours, and to about 0.03 electron. A positive imbalance makes Vzz more positive, but uneven p orbitals, which aren't counted, often outweigh it.", "At Mn1, Mn2 and Pd, a coarser mesh of k-points may change the gradient by up to a quarter, or by 0.04 × 10²¹ V/m² where it is small."]}, "run_times": {"this_property": ["Our DFT code, r²SCAN single point with electric field gradients, 2 runs (10 atoms, spin-polarised): 40 s (2,904 k-points) and 1.8 min (1,350 k-points) on 16 vCPUs.", "Our DFT code, r²SCAN single point (10 atoms, 676 k-points, spin-polarised): 15 s on 16 vCPUs (AMD EPYC).", "Together these used 44 vCPU-minutes."]}}